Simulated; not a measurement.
{"material": "P-3m1 Sb₂Te(0001) on Pm-3m FeNi₃(111)", "family": "joints between two conductors", "design": {"substrate": "FeNi3", "film": "Sb2Te", "fit": 1}, "method": "One abrupt interface between two stoichiometric slabs in vacuum, at 0 K, with the film strained to the substrate. Indices are on the axes of each space group's standard setting. Each crystal was relaxed beforehand in r²SCAN+rVV10 in VASP. The learned potential PET-MAD ranked its faces and endings, and with D3 chose the arrangement, and but for magnetic metals and some other magnets set the film's thinning and inner displacements and each slab's far face, which DFT holds as they are. r²SCAN+rVV10 in our DFT code (PAW, 480 eV, dipole correction) relaxed up to 6 Å on each side of the interface, and the same atoms of each slab alone, for up to three pairs of endings. The values are those of the pair with the highest work of separation less the cost of its two cuts, which is the potential's less what the bare slabs gain in DFT.", "check_against_measurements": {"summary": "The works were compared with published values for 30 pairs. The 6 pairs of solid elements, whose values rest on estimated surface energies, were 0.27 J/m² off (root mean square), but the 24 of a metal on a carbide, nitride or boride, mostly measured as liquid drops and then raised by 28% (the median by which the solid metals' calculated surface energies exceed their liquids' measured surface tensions), were 1.3 J/m² too high on average, and their differences hardly beat predicting none (1.15 against 1.26 J/m²). The work functions of 41 faces, nearly all of elements, were 0.31 eV off, and 0.11 eV too low on average. Works between other compounds, and the distance, are unchecked. About a fifth of the library was added after this comparison: most of its magnets, ordered alloys and semimetals, every crystal of over 24 atoms, and those with Pr, Nd or a noble gas.", "properties": {"work of separation": {"bar": "missed, with an error in a change of 1.18 J/m², against a bar of 0.45 and 1.44 for predicting no change", "least_change_taken_as_resolved": "1.45 J/m²"}, "contact potential": {"bar": "missed, with an error in a change of 0.41 eV, against a bar of 0.30 and 0.82 for predicting no change", "least_change_taken_as_resolved": "0.45 eV"}}}, "warnings": ["Nothing tests how far the two crystals would react in time, or whether this interface could be grown. Other faces, endings or oxygen contents can give very different values."], "caution": "Some of these results are doubtful; see the notes after them.", "substrate": {"formula": "FeNi3", "space_group": "Pm-3m", "lattice_lengths_A": [3.505, 3.505, 3.505], "face": "(111)", "cells_in_the_ending": 1, "outer_planes_before_relaxing": "FeNi₃, FeNi₃ at 2.0 Å", "on_the_relaxed_bare_face": "each element's outermost atom lies at a depth of 0.0 Å for Fe and 0.0 Å for Ni", "bare_work_function_eV": 5.15}, "film": {"formula": "Sb2Te", "space_group": "P-3m1", "lattice_lengths_A": [4.316, 4.316, 17.768], "face": "(0001)", "cells_in_the_ending": 1, "outer_planes_before_relaxing": "Sb, Sb at 1.5 Å", "on_the_relaxed_bare_face": "each element's outermost atom lies at a depth of 0.0 Å for Sb and 8.0 Å for Te", "note": "The lattice lengths are the unstrained crystal's, and the bare levels the strained film's.", "bare_work_function_eV": 4.27}, "fit": "4 cells of Sb₂Te(0001) on 3 of FeNi₃(111), with [2-1-10] along [1-21], in 63.8 Å² and 108 atoms; the film is strained by −0.5% and −0.5% in the plane and +1.1% along its normal", "values": {"work_of_separation_J_per_m2": 1.73, "shortest_distance_across_A": 2.57, "contact_potential_eV": -0.88}, "standard_errors": {"contact_potential_eV": 0.09}, "definitions": {"work_of_separation_J_per_m2": "The energy to part the interface into two relaxed slabs, with the film still strained.", "shortest_distance_across_A": "The shortest distance between an atom of the substrate and one of the film.", "contact_potential_eV": "The film's work function less the substrate's, on the bare faces that join.", "standard_errors": "Rough allowances for tied endings, a field in a slab, charge in r²SCAN's bands or a semimetal's gap on the k-mesh. They aren't statistical, and leave out the method's own error."}, "search": ["the learned potential PET-MAD, with D3's dispersion, relaxed 32 placings of 2 pairs of endings, and has a work of separation of 2.00 J/m² for this one", "FeNi₃ ends, before relaxing and in one cell of its face, in FeNi₃, FeNi₃ at 2.0 Å", "Sb₂Te ends, before relaxing and in one cell of its face, in Sb, Sb at 1.5 Å", "the potential has no spin, and was given Cr in place of Fe", "in the search, ferromagnetic FeNi₃ kept its bulk's structure throughout"], "other_endings": ["in the same DFT with Sb₂Te ending in Te, Sb at 1.7 Å, which ranks 0.25 J/m² behind: contact potential −0.82 eV and work of separation 1.48 J/m², with a bare work function of 4.33 eV for Sb₂Te and Te–Ni nearest across (its joined cell's furthest atom, of Te, moved 0.21 Å)"], "bonding": "shortest distance across 2.57 Å (Sb–Ni, the film's atom first); contacts within 1.17 times their covalent radii and 0.7 Å of both atoms' shortest: Sb–Ni 14.1 per nm² at 2.57–2.62 Å, Sb–Fe 4.7 per nm² at 2.72–2.74 Å", "structure": {"cell_A": [[0.0, 8.584, 0.0], [-7.434, -4.292, 0.0], [0.0, 0.0, 40.96]], "symbols": "Fe Ni Ni Ni Fe Ni Ni Ni Fe Ni Ni Ni Fe Ni Ni Ni Fe Ni Ni Ni Fe Ni Ni Ni Fe Ni Ni Ni Fe Ni Ni Ni Fe Ni Ni Ni Fe Ni Ni Ni Fe Ni Ni Ni Fe Ni Ni Ni Fe Ni Ni Ni Fe Ni Ni Ni Fe Ni Ni Ni Fe Ni Ni Ni Fe Ni Ni Ni Fe Ni Ni Ni Te Sb Te Sb Te Sb Sb Sb Sb Te Sb Te Sb Te Sb Sb Sb Sb Te Sb Te Sb Te Sb Sb Sb Sb Te Sb Te Sb Te Sb Sb Sb Sb", "substrate_atoms": 72, "positions_from_the_learned_potential_A": [[-2.48, 1.43, 6.74], [-6.2, 3.58, 6.74], [-4.96, 1.43, 6.74], [-3.72, 3.58, 6.74], [-4.96, 2.86, 8.77], [-1.24, 0.72, 8.77], [-2.48, 2.86, 8.77], [-3.72, 0.72, 8.77], [-4.96, 0.0, 10.79], [-3.72, 2.15, 10.79], [-2.48, 0.0, 10.79], [-6.2, 2.15, 10.79], [-2.48, 1.43, 12.81], [-6.2, 3.58, 12.81], [-4.96, 1.43, 12.81], [-3.72, 3.58, 12.81], [-4.96, 2.86, 14.84], [-1.24, 0.72, 14.84], [-2.48, 2.86, 14.84], [-3.72, 0.72, 14.84], [-4.96, 0.0, 16.86], [-3.72, 2.15, 16.86], [-4.96, 4.29, 16.86], [-6.2, 2.15, 16.86], [-4.96, -2.86, 6.74], [-1.24, 3.58, 6.74], [-0.0, 1.43, 6.74], [-6.2, -0.72, 6.74], [-7.43, -1.43, 8.77], [-3.72, 5.01, 8.77], [-4.96, -1.43, 8.77], [-6.2, -3.58, 8.77], [0.0, 0.0, 10.79], [-6.2, -2.15, 10.79], [-4.96, 4.29, 10.79], [-1.24, 2.15, 10.79], [-4.96, -2.86, 12.81], [-1.24, 3.58, 12.81], [-0.0, 1.43, 12.81], [-6.2, -0.72, 12.81], [-0.0, 2.86, 14.84], [-3.72, 5.01, 14.84], [-4.96, -1.43, 14.84], [-6.2, -3.58, 14.84], [0.0, 0.0, 16.86], [-6.2, -2.15, 16.86], [0.0, 4.29, 16.86], [-1.24, 2.15, 16.86], [-0.0, 5.72, 6.74], [-3.72, -0.72, 6.74], [-2.48, 5.72, 6.74], [-1.24, -0.72, 6.74], [-2.48, 7.15, 8.77], [-6.2, 0.72, 8.77], [-7.43, 2.86, 8.77], [-1.24, 5.01, 8.77], [-2.48, 4.29, 10.79], [-1.24, 6.44, 10.79], [0.0, 4.29, 10.79], [-3.72, -2.15, 10.79], [0.0, 5.72, 12.81], [-3.72, -0.72, 12.81], [-2.48, 5.72, 12.81], [-1.24, -0.72, 12.81], [-2.48, 7.15, 14.84], [-6.2, 0.72, 14.84], [-0.0, 7.15, 14.84], [-1.24, 5.01, 14.84], [-2.48, 4.29, 16.86], [-1.24, 6.44, 16.86], [-2.48, 0.0, 16.86], [-3.72, -2.15, 16.86], [-3.71, 5.02, 34.22], [-2.46, 2.88, 32.53], [-4.95, 2.88, 30.56], [-3.71, 5.02, 28.62], [-2.47, 2.87, 26.92], [-4.95, 2.87, 24.33], [-3.72, 5.01, 22.77], [-2.46, 2.91, 20.65], [-4.95, 2.87, 18.97], [-3.71, 0.73, 34.22], [-2.46, -1.42, 32.53], [-4.95, -1.42, 30.56], [-3.71, 0.73, 28.62], [-2.47, -1.42, 26.92], [-4.95, -1.42, 24.33], [-3.71, 0.73, 22.77], [-2.47, -1.42, 20.7], [-4.91, -1.47, 19.05], [-7.43, 2.87, 34.22], [-6.18, 0.73, 32.53], [-1.23, 5.02, 30.56], [-7.43, 2.87, 28.62], [-6.19, 0.73, 26.92], [-1.23, 5.02, 24.33], [-7.42, 2.86, 22.77], [-6.16, 0.7, 20.65], [-1.21, 5.07, 19.05], [-7.43, -1.42, 34.22], [-6.18, -3.56, 32.53], [-1.23, 0.73, 30.56], [-7.43, -1.42, 28.62], [-6.19, -3.57, 26.92], [-1.23, 0.73, 24.33], [-7.43, -1.43, 22.76], [-6.23, -3.58, 20.65], [-1.3, 0.72, 19.05]], "relaxed_positions_A": [[-2.48, 1.43, 6.74], [-6.2, 3.58, 6.74], [-4.96, 1.43, 6.74], [-3.72, 3.58, 6.74], [-4.96, 2.86, 8.77], [-1.24, 0.72, 8.77], [-2.48, 2.86, 8.77], [-3.72, 0.72, 8.77], [-4.96, 0.0, 10.79], [-3.72, 2.15, 10.79], [-2.48, 0.0, 10.79], [-6.2, 2.15, 10.79], [-2.48, 1.43, 12.8], [-6.2, 3.58, 12.81], [-4.96, 1.43, 12.81], [-3.72, 3.58, 12.81], [-4.96, 2.86, 14.86], [-1.24, 0.72, 14.81], [-2.48, 2.86, 14.83], [-3.72, 0.71, 14.83], [-4.96, 0.02, 16.83], [-3.71, 2.14, 16.83], [-4.95, 4.31, 16.83], [-6.21, 2.15, 16.83], [-4.96, -2.86, 6.74], [-1.24, 3.58, 6.74], [0.0, 1.43, 6.74], [-6.2, -0.72, 6.74], [-7.43, -1.43, 8.77], [-3.72, 5.01, 8.77], [-4.96, -1.43, 8.77], [-6.2, -3.58, 8.77], [0.0, 0.0, 10.79], [-6.2, -2.15, 10.79], [-4.96, 4.29, 10.79], [-1.24, 2.15, 10.79], [-4.96, -2.86, 12.8], [-1.24, 3.58, 12.81], [0.0, 1.43, 12.81], [-6.2, -0.71, 12.81], [-0.0, 2.86, 14.87], [-3.72, 5.02, 14.82], [-4.96, -1.43, 14.81], [-6.2, -3.57, 14.83], [0.01, -0.0, 16.83], [-6.19, -2.14, 16.84], [-0.01, 4.29, 16.84], [-1.23, 2.14, 16.83], [0.0, 5.72, 6.74], [-3.72, -0.72, 6.74], [-2.48, 5.72, 6.74], [-1.24, -0.72, 6.74], [-2.48, 7.15, 8.77], [-6.2, 0.72, 8.77], [-7.43, 2.86, 8.77], [-1.24, 5.01, 8.77], [-2.48, 4.29, 10.79], [-1.24, 6.44, 10.79], [0.0, 4.29, 10.79], [-3.72, -2.15, 10.79], [-0.0, 5.72, 12.8], [-3.72, -0.71, 12.81], [-2.48, 5.73, 12.81], [-1.24, -0.72, 12.81], [-2.48, 7.16, 14.88], [-6.2, 0.71, 14.83], [-0.01, 7.16, 14.82], [-1.24, 5.01, 14.81], [-2.49, 4.28, 16.83], [-1.23, 6.44, 16.83], [-2.47, 0.01, 16.84], [-3.72, -2.14, 16.84], [-3.73, 4.99, 34.29], [-2.49, 2.84, 32.6], [-4.97, 2.85, 30.63], [-3.73, 4.99, 28.69], [-2.5, 2.84, 26.99], [-4.97, 2.84, 24.4], [-3.73, 5.01, 22.83], [-2.5, 2.97, 20.62], [-4.95, 2.89, 18.96], [-3.73, 0.7, 34.29], [-2.49, -1.45, 32.6], [-4.97, -1.45, 30.63], [-3.73, 0.7, 28.69], [-2.5, -1.45, 26.99], [-4.97, -1.45, 24.4], [-3.72, 0.71, 22.83], [-2.48, -1.42, 20.7], [-4.93, -1.54, 19.06], [-7.45, 2.84, 34.29], [-6.21, 0.7, 32.6], [-1.26, 4.99, 30.63], [-7.45, 2.84, 28.69], [-6.21, 0.7, 26.99], [-1.26, 4.99, 24.4], [-7.44, 2.84, 22.83], [-6.12, 0.7, 20.63], [-1.13, 5.13, 19.06], [-7.45, -1.45, 34.29], [-6.21, -3.59, 32.6], [-1.26, 0.7, 30.63], [-7.45, -1.45, 28.69], [-6.21, -3.6, 26.99], [-1.26, 0.7, 24.4], [-7.44, -1.44, 22.81], [-6.27, -3.62, 20.63], [-1.37, 0.79, 19.06]], "largest_force_eV_per_A": 0.072}, "notes_on_the_results": {"warnings": ["Sb₂Te has few states at its Fermi level, which its faces, strain or doping can therefore move, and it's calculated without spin–orbit coupling. On this k-mesh its slab shows a gap of 0.18 eV, within which that level is unsure, and the standard errors allow half of it."]}, "run_times": ["structure search with the learned potential PET-MAD and D3 (108 atoms): 135 s on 16 vCPUs (AMD EPYC).", "r²SCAN+rVV10 relaxation of a slab in our DFT code, 5 runs (36 to 108 atoms): 31 to 1,384 s each on 16 vCPUs (Intel Xeon).", "r²SCAN+rVV10 single point of a slab in our DFT code, 3 runs (72 to 108 atoms): 392 to 894 s each on 60 vCPUs (AMD EPYC, Intel Xeon).", "r²SCAN+rVV10 single point of a slab in our DFT code, 2 runs (36 atoms): 56 to 106 s each on 16 vCPUs (Intel Xeon).", "r²SCAN+rVV10 single point of a slab in our DFT code, with no result as it stopped with an error, 2 runs: 426 to 555 s each on 16 vCPUs (Intel Xeon)."]}